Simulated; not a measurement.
{"formula": "Y8CuGe5", "space_group": "I-4", "property": "electric field gradients and quadrupole couplings", "method": {"name": "r²SCAN", "program": "dft", "known_error": "In our tests on 74 crystals, none a known magnet or with a U, 83 quadrupole couplings lay typically 10% from the measured ones, but small ones can be far off, and in four salts with nearly degenerate d orbitals Fe's Mössbauer splittings were mostly 1.6 to 3 times too large."}, "notes": ["The gradients are for atoms at rest. Vzz is the tensor's principal value of largest size. A coupling is the size of eQVzz/h, for the isotope's tabulated quadrupole moment Q (Stone, IAEA, INDC(NDS)-0833, 2021). A site's number counts its element's sites in the structure's order.", "The gradients are those of the magnetic state, whose order, uneven filling of the orbitals or slight distortion can give a site a gradient or an asymmetry that the structure's symmetry forbids. Where it makes a site's atoms differ, the largest is given. An NQR line leaves out the hyperfine field of that order, which would split it."], "caution": "Some of these results are doubtful; see the notes after them.", "values": {"sites": {"Y1": {"Vzz_1e21_V_per_m2": 3.88, "asymmetry": 0.49}, "Y2": {"Vzz_1e21_V_per_m2": -1.82, "asymmetry": 0.69}, "Cu": {"Vzz_1e21_V_per_m2": -7.23, "asymmetry": 0.0, "Vzz_axis": "along c", "isotope": "63Cu", "quadrupole_coupling_size_MHz": 38.4, "highest_NQR_line_MHz": 19.2}, "Ge1": {"Vzz_1e21_V_per_m2": 6.31, "asymmetry": 0.0, "isotope": "73Ge", "quadrupole_coupling_size_MHz": 29.9, "highest_NQR_line_MHz": 4.98}, "Ge2": {"Vzz_1e21_V_per_m2": 5.9, "asymmetry": 0.53, "isotope": "73Ge", "quadrupole_coupling_size_MHz": 28.0, "highest_NQR_line_MHz": 4.55}}}, "structure": {"cell": {"a": 8.78, "c": 8.906}, "sites": [["Y", "8g", 0.064, 0.3135, 0.943], ["Y", "8g", 0.0691, 0.1864, 0.3142], ["Cu", "2a", 0, 0, 0], ["Ge", "2c", 0, 0.5, 0.25], ["Ge", "8g", 0.1269, 0.2505, 0.627]], "relaxed_in": "r²SCAN", "starting_structure": "a guess, made by putting other elements into a known structure and scaling its cell"}, "ground_state": {"method": "r²SCAN", "program": "dft", "energy_above_hull_meV_per_atom": 61, "magnetic_order": "ferromagnetic", "kind_of_order_is_decided_in_this_method": false}, "notes_on_the_results": {"notes": ["By Löwdin's projections, Cu's d orbitals hold 9.71 electrons, and dxy + dx²−y² − (dxz + dyz)/2 − dz² is −0.01, with z along the axis of Vzz. These counts move charge from anions to cations, so they compare only between sites with like neighbours, and to about 0.03 electron. A positive imbalance makes Vzz more positive, but uneven p orbitals, which aren't counted, often outweigh it.", "At Y1, Y2, Ge1 and Ge2, a coarser mesh of k-points may change the gradient by up to a quarter, or by 0.04 × 10²¹ V/m² where it is small.", "The remaining notes are on the crystal's structure and ground state.", "The magnetic order is undecided, since no order with opposed spins was tried. DFT often gives a metal weak moments that the real one lacks, so this one's may not be real."]}, "run_times": {"this_property": ["r²SCAN single point with electric field gradients, 2 runs (14 atoms, spin-polarised): 64 s (256 k-points) and 76 s (500 k-points) on 16 vCPUs (AMD EPYC).", "r²SCAN single point (14 atoms, 256 k-points, spin-polarised): 90 s on 16 vCPUs (AMD EPYC).", "Together these used 61 vCPU-minutes."]}}